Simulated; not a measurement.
{"title": "the first reaction of F• near the Ge–Si back bond of (*Si)₂(*SiF)GeF, on Si₀.₅Ge₀.₅(100)-(2×1), with one F on each dimer atom, at site 3", "sort": "an etchant's first reaction at a bond", "process": "chemical etching, by neutral molecules or atoms in a vacuum, with no ions, light or solvent", "equation": "the surface + F(g) → F (on its neighbour Si47), with none of the surface's bonds parted, though Ge38–Si47 is stretched to 3.0 Å", "notation": "A star marks an atom that is bound to the rest of the solid, a dot a dangling bond, and (g) one molecule or atom in the gas.", "surface": "Si₀.₅Ge₀.₅(100)-(2×1), with one F on each dimer atom. It was made from the H-ended face, with F in place of each H.", "molecules": ["F, fluorine atom"], "method": {"slab": "The slab was cut from the bulk crystal, with 7 atomic layers and an H-capped back. The lowest 2 layers and their H are held. For this record DFT relaxed all but the 32 held atoms of the slab's 80 (Ge₂₈Si₂₈H₁₆F₈), in a periodic cell of 11.07 by 11.07 Å at 90° (1.22 nm²) that is 25 Å high.", "dft": "Plane-wave PAW DFT, with a cutoff of 570 eV (around which the plane waves fade out), a 2×2 mesh of k-points shifted from Γ by 0.5 and 0.5 of a step, Gaussian smearing of 0.01 eV and a dipole correction. Each gas is one molecule in a box, at the same cutoff. Structures were converged on r²SCAN+rVV10's own forces, to 0.03 eV/Å unless a doubt says otherwise, by our optimiser, in which a learned potential only chooses the next point. Each energy is then a single point with a search for lower electronic states, magnetic ones included. The values in HSE06-D3(BJ), rev-vdW-DF2 and RPBE are such single points on r²SCAN+rVV10's structures, and not those methods' own minima or saddles. RPBE has no dispersion term, so can put a state that dispersion binds, as it does a large adsorbed molecule, far too high.", "search": "Paths were searched with the potential PET-MAD (PET-MAD-S 1.6, learned from r²SCAN without spin), with D3(BJ) added. From 3 choices of reacting atoms it relaxed 97 poses with the bonds half made, tried to climb from 8 of them to saddles, and drove the bonds from 10 other starts, and found 12 paths, repeats included. The choices were of these sorts: at the reacting atom; at its neighbour. One of the lowest paths was then tried in DFT. A lower path, or another reaction altogether, may exist. Any barrier between the gas and the path's start wasn't searched for in DFT. Beside those counts, a second search from 25 new starts, with another learned potential, offered DFT one further path. Paths that begin after some other reaction were refused. That was so for 2 of the first search's tries, so another reaction may come first.", "zero_point_terms": "They are harmonic, from the vibrations of 6 atoms at and around the reacting bonds, with all the others held.", "warnings": "The optimiser's points go through the program's interface for dynamics, which can warn of a trajectory's energy whenever the search jumps to an unrelated structure. A real change of electronic state at a given structure shows against its single point, and is then listed as a doubt."}, "known_errors": ["For five abstractions of H from silanes and germane by H or Br atoms in the gas, whose measured activation energies are 0.03 to 0.22 eV, r²SCAN+rVV10 and HSE06-D3(BJ) gave no barrier, and CCSD(T) on r²SCAN+rVV10's paths was 67% too low, so all missed our mark. The highest step of one atom's removal didn't predict the measured activation energies of eight whole etches of Si and SiO₂, and missed our mark. Three of those, all by halogens or their atoms, had a stage for which no path to a stable product was found, and the other five were off by 0.8 eV on average (about 80%).", "In a random 44 steps with a whole barrier, a harder search from another seed moved that by a mean 0.04 eV (3%), and lowered no highest saddle by over 0.05 eV, but in two it found only a barrier 0.3 or 0.5 eV (5 or 48%) higher. Of eight with a partial or stray path, it lowered one by 1.05 eV (75% of those barriers' mean). Of 11 with no barrier, it gave a saddle in one. ", "Energies are electronic ones, extrapolated to no smearing, with no zero-point, thermal or entropy terms and no spin–orbit coupling. They hold for this slab and coverage, and the slab's size wasn't varied for this case.", "Only this bond was searched, so the etchant may react more easily at another. "], "doubts": ["Semilocal DFT spreads an unpaired electron too widely, which usually lowers a radical's barriers, and can remove them.", "The alloy is one random arrangement, with each layer half Ge and every dimer Si–Ge, whereas Ge gathers at a real face.", "Some of these results are doubtful; see the notes after them."], "reacting_bonds": {"mechanism_searched": "A search for the cleavage of just this bond found no path from the whole etchant and surface. So this one asked only for the radical's binding to either of its atoms, and the equation tells what followed. A further try then did find a path for that cleavage, which has a record of its own.", "how_the_search_began": "at its neighbour", "bonds_to_form": ["Si47–F81"]}, "outcome": "No barrier was found along this path. DFT followed it downhill to the reacted state. It starts 0.18 eV below the reactants apart, with the gas's nearest atom 3.0 Å from one of the surface's.", "values": [{"quantity": "barrier from the path's start to its end", "definition": "No saddle was found, in r²SCAN+rVV10. The other methods didn't test that.", "eV": {"r²SCAN+rVV10": 0.0}}, {"quantity": "reaction energy", "definition": "The energy of the path's end less that of the reactants apart. It's negative where the step releases energy. The product is the minimum in which this path ends, and may not be the lowest.", "eV": {"r²SCAN+rVV10": -3.61, "HSE06-D3(BJ)": -3.2, "rev-vdW-DF2": -3.97, "RPBE": -3.45}, "agreement": "The slab's 3 methods with dispersion agree on the sign, and span 0.77 eV, or 21% of r²SCAN+rVV10's value. RPBE, without dispersion, has the same sign as r²SCAN+rVV10.", "zero_point_term_to_add_eV": {"r²SCAN+rVV10": 0.05}}], "notes": ["HSE06-D3(BJ)'s values are less sure, since the program warned of the path's end (dispersion reference change)."], "states": {"about": "All of these are r²SCAN+rVV10's, unless a key names another method. An atom's number is its place in the cell, and a bonded neighbour is any atom within about 1.3 times the sum of the covalent radii, which at a saddle can be a mere contact. Energies count from the surface before the step, with any arriving gas far away. Bader's charges are left out where their basins were doubtful, and on a slab with covalent bonds between like atoms, where their signs can mislead. Löwdin's are on another scale, and are too positive by the electrons that their orbitals miss, as their mean shows. Atoms' moments are Hirshfeld's. A slab's gap and edges are those of the whole thin slab at its k-points, surface states and underside included, so they aren't the material's own. Those points omit Γ, so they can overstate even the slab's gap, and serve only to compare states. The dipole is the whole cell's, and is positive where its positive end is on top.", "in_order": [{"state": "the surface before the step", "is": "a minimum", "bonded_neighbours_Å": {"Si47": "Si55 2.35, Ge38 2.39, Ge39 2.40, Ge50 2.40"}, "loewdin_charges_e": {"Si47": 0.03, "mean of all atoms": 0.04}, "gap_eV": {"r²SCAN+rVV10": 1.4, "HSE06-D3(BJ)": 1.82}, "band_edges_from_the_vacuum_eV": {"r²SCAN+rVV10": {"highest_filled": -7.02, "lowest_empty": -5.61}, "HSE06-D3(BJ)": {"highest_filled": -7.36, "lowest_empty": -5.54}}, "dipole_e_Å": -1.38}, {"state": "the arriving gas", "is": "an atom of F", "bonded_neighbours_Å": {"F81": "none"}, "loewdin_charges_e": {"F81": 0.0, "mean of all atoms": 0.0}, "moments_muB": {"molecule": 1.0, "F81": 1.0}}, {"state": "the path's start", "is": "no minimum, but the point from which DFT's free relaxation began, as the potential's search placed it", "energy_eV": -0.18, "lengths_Å": {"Si47–F81": 4.65}}, {"state": "the path's end", "is": "a minimum", "energy_eV": -3.61, "lengths_Å": {"Si47–F81": 1.64}, "bonded_neighbours_Å": {"Si47": "F81 1.64, Si55 2.37, Ge50 2.41, Ge39 2.46, Ge38 2.97", "F81": "Si47 1.64"}, "loewdin_charges_e": {"Si47": 0.6, "F81": -0.47, "mean of all atoms": 0.04}, "gap_eV": {"r²SCAN+rVV10": 0.0, "HSE06-D3(BJ)": 0.0}, "dipole_e_Å": -1.53}]}, "structures": {"about": "Positions in Å of the reacting groups and the atoms that hold them, with the vacuum along +z. The minima and saddles are r²SCAN+rVV10's. The slab is periodic in its plane, so two bonded atoms may be printed a cell apart.", "the path's start": "Ge38 11.05 8.33 12.41; Ge39 8.34 11.06 12.63; Si47 9.76 9.65 13.95; Ge50 8.80 7.77 15.10; Si55 11.56 10.63 15.10; F81 8.68 10.68 18.35", "the path's end": "Ge38 10.96 8.41 12.48; Ge39 8.39 11.01 12.61; Si47 9.47 9.94 14.54; Ge50 8.81 7.70 15.16; Si55 11.64 10.64 15.18; F81 8.59 10.77 15.65"}, "notes_on_the_results": {"doubts": ["In the path's end the total moment doesn't fit the number of electrons, since levels are partly filled over the k-points. That is no true spin state of one reacting site."]}, "run_times": ["r²SCAN+rVV10 relaxation, with the learned potential PET-MAD choosing the steps, 7 runs (80 to 81 atoms): 42 to 2,986 s each on 16 vCPUs (AMD EPYC, AMD EPYC 9755, Intel Xeon).", "r²SCAN+rVV10 single point, with a search for lower electronic states, 11 runs (80 to 81 atoms): 64 to 916 s each on 16 vCPUs (AMD EPYC, Intel Xeon).", "search for the step's paths with the learned potential PET-MAD and D3(BJ), 2 runs (81 atoms): 318 to 1,691 s each on 16 vCPUs (AMD EPYC, Intel Xeon).", "starts for a second search with the learned potential PET-MAD and D3(BJ), 2 runs (81 atoms): 61 to 64 s each on 8 vCPUs (AMD EPYC).", "searches for saddles and their ends with a learned potential, and not DFT, 2 runs (81 atoms): 21 to 72 s each on one shared H100.", "r²SCAN+rVV10 relaxation of a molecule in the DFT code, with the learned potential PET-MAD choosing the steps (1 atoms): 19 s on 8 vCPUs (AMD EPYC).", "r²SCAN+rVV10 single point of a molecule in the DFT code, with a search for lower electronic states (1 atoms): 22 s on 8 vCPUs (AMD EPYC).", "r²SCAN+rVV10 search for saddles and their ends in the DFT code, with the learned potential PET-MAD choosing the steps, 2 runs (81 atoms): 6,302 to 7,766 s each on 16 vCPUs (AMD EPYC, Intel Xeon).", "search for the lowest product with the learned potential PET-MAD and D3(BJ) (81 atoms): 165 s on 16 vCPUs (Intel Xeon).", "rev-vdW-DF2 single point of a molecule in the DFT code, with a search for lower electronic states (1 atoms): 17 s on 8 vCPUs (AMD EPYC).", "RPBE single point of a molecule in the DFT code, with a search for lower electronic states (1 atoms): 8 s on 8 vCPUs (AMD EPYC).", "HSE06-D3(BJ) single point of a molecule in the DFT code, with a search for lower electronic states (1 atoms): 10 s on 8 vCPUs (AMD EPYC).", "rev-vdW-DF2 single point, with a search for lower electronic states, 4 runs (80 to 81 atoms): 61 to 149 s each on 16 vCPUs (AMD EPYC, Intel Xeon, Intel Xeon 6975P-C).", "RPBE single point, with a search for lower electronic states, 4 runs (80 to 81 atoms): 66 to 146 s each on 16 vCPUs (AMD EPYC, AMD EPYC 9R45).", "HSE06-D3(BJ) single point, with a search for lower electronic states (80 atoms): 24 s on one H200.", "HSE06-D3(BJ) single point, with a search for lower electronic states, 2 runs (81 atoms): 800 to 2,280 s each on 16 vCPUs (Intel Xeon, Intel Xeon 6975P-C).", "r²SCAN+rVV10 force constants by finite differences in the DFT code, 5 runs (80 to 81 atoms): 330 to 2,119 s each on 16 vCPUs (AMD EPYC, Intel Xeon, Intel Xeon 6975P-C).", "r²SCAN+rVV10 force constants by finite differences in the DFT code (1 atoms): 24 s on 8 vCPUs (AMD EPYC).", "single points on a second search's paths with the learned potential PET-MAD and D3(BJ) (81 atoms): 26 s on 4 vCPUs (Intel Xeon).", "search for open lines to the bond with the learned potential PET-MAD and D3(BJ) (81 atoms): 377 s on 16 vCPUs (Intel Xeon).", "r²SCAN+rVV10 search for a direct attack in the DFT code, with the learned potential PET-MAD choosing the steps, 5 runs (81 atoms): 2,885 to 10,493 s each on 16 vCPUs (Intel Xeon).", "first guesses at the step's saddles with the learned potential PET-MAD and D3(BJ) (81 atoms): 123 s on 16 vCPUs (AMD EPYC).", "relaxations with a learned potential, and not DFT (81 atoms): 27 s on one shared H100.", "checks of the proposed structures with the learned potential PET-MAD and D3(BJ) (81 atoms): 28 s on 8 vCPUs (AMD EPYC).", "search for an intact product with the learned potential PET-MAD and D3(BJ) (81 atoms): 205 s on 16 vCPUs (Intel Xeon).", "HSE06-D3(BJ) single point, with a search for lower electronic states (81 atoms): 24 s on one H100.", "single points of a molecule or a capped cluster in HSE06-D3(BJ), ωB97M-V, r²SCAN+rVV10, in a triple-zeta basis, in the DFT code, 3 runs (1 to 26 atoms): 3 to 75 s each on 8 vCPUs (AMD EPYC, AMD EPYC 9755)."]}